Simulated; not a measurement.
{"formula": "Ni5IrZn4", "space_group": "P4/mmm", "property": "plasma frequency and Fermi velocity", "method": {"name": "r²SCAN", "program": "The DFT code and BoltzTraP2 26.3.1", "known_error": "In our tests on 28 metals, its plasma frequencies missed the measured ones by 13% in the median and were mostly too high, most of all in the magnets Fe and FeSn, at 1.7 and 2.6 times the measured."}, "notes": ["BoltzTraP2 interpolated the bands from 2825 irreducible k-points. The sums over the Fermi surface are at 300 K, without spin–orbit coupling. The plasma frequency is Drude's, unscreened. All electrons are taken to have one mean free path λ, which isn't calculated. Correlations that make electrons heavier are left out.", "These are the figures of the magnetic order that is given, and can change much with that order.", "The remaining notes are on the crystal's structure and ground state.", "The magnetic orders were compared without spin–orbit coupling, which is strong on Ir, and can change which is lowest."], "caution": "The crystal's structure or ground state is in some doubt; see the notes after the results.", "values": {"plasma_frequency_eV": 5.17, "rms_fermi_velocity_1e5_m_per_s": 4.75, "resistivity_times_mean_free_path_1e-16_ohm_m2": 10.2, "lowest_plasma_frequency_eV": 5.08, "highest_plasma_frequency_eV": 5.21, "resistivity_times_mean_free_path_along_best_axis_1e-16_ohm_m2": 9.61, "resistivity_times_mean_free_path_along_worst_axis_1e-16_ohm_m2": 11.7, "spin_polarisation_of_current_percent": 22}, "structure": {"cell": {"a": 2.664, "c": 16.615}, "sites": [["Ni", "1a", 0, 0, 0], ["Ni", "2g", 0, 0, 0.1953], ["Ni", "2g", 0, 0, 0.3943], ["Ir", "1d", 0.5, 0.5, 0.5], ["Zn", "2h", 0.5, 0.5, 0.0976], ["Zn", "2h", 0.5, 0.5, 0.293]], "relaxed_in": "r²SCAN", "starting_structure": "a calculated one from the Alexandria database"}, "ground_state": {"method": "r²SCAN", "program": "dft", "energy_above_hull_meV_per_atom": 24, "magnetic_order": "ferromagnetic", "kind_of_order_is_decided_in_this_method": false}, "notes_on_the_results": {"notes": ["The plasma frequency is 5.21 eV in the ab plane and 5.08 along c, with a root mean square of 5.17.", "The resistivity times λ is 9.61 × 10⁻¹⁶ Ω m² in the ab plane and 11.7 along c, with a harmonic mean of 10.2.", "The mean plasma frequency is 4.03 eV for the majority spin and 3.23 eV for the minority spin, which add in squares. In these sums the two spins have 0.23 and 0.30 states per eV and atom, with root-mean-square velocities of 5.61 and 3.96 × 10⁵ m/s. With one relaxation time, the current's spin polarisation is 22%, in favour of the majority spin.", "The remaining notes are on the crystal's structure and ground state.", "The magnetic order is undecided, since the lowest states are too close to rank with confidence. DFT often gives a metal weak moments that the real one lacks, so this one's may not be real."]}, "run_times": {"this_property": ["r²SCAN single point with band energies, 14 runs (10 atoms, 784 k-points, spin-polarised): from 17 s (bands at 77 k-points) to 47 s (bands at 567 k-points) on 16 vCPUs (AMD EPYC), summing to 8.4 min.", "BoltzTraP2, band interpolation and Boltzmann transport, 5 runs (10 atoms, 27 bands): from 13 s (180 irreducible k-points) to 74 s (2,825 irreducible k-points) on 4 vCPUs (Intel Xeon), summing to 2.4 min.", "Together these used 2.4 vCPU-hours."]}}